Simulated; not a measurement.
{"formula": "NiMnI4", "space_group": "R-3m", "property": "orbital make-up of the electronic states", "method": {"name": "r²SCAN+U+rVV10 (U = 2.4 eV on Ni and 1.7 eV on Mn), with Löwdin's projections of the states", "program": "our DFT code", "known_error": "In our tests on eleven compounds of Cr to Ni, VASP's U, which acts on other orbitals than our DFT code's, gave the d states 1 to 9 points more of the valence edge, in one made the lowest empty state another band's, and moved the d states' centre up by up to 0.4 eV and the anion's p down by up to 0.6 in the five where those were compared, while another choice of orbitals often changes a share by 10 to 60% of itself."}, "notes": ["Our DFT code projects the states on free atoms' orbitals, made orthogonal by Löwdin's method, and our own script averages over energy, so counts and shares are approximate.", "A shell's centre is the mean energy of the middle 80% of its filled states, over all its element's atoms, and its marks are the means around their 10% and 90% points. Its count includes its share of the bonds, so a formally empty shell has one too.", "Energies are from the valence-band top, and states are counted down to −12 eV, or −17 for I 5p. A shell may have gaps between its marks, so its centre is a mean and needn't be a level. Weight in a distant band can pull a mark far out, and the centre too.", "The U lowers the filled states of the shell that it acts on and raises the empty ones, so these figures depend on its size.", "The shares of the highest filled and the lowest empty state are means over any states that are degenerate with them. Those within 0.3 eV can differ, since a flatter band nearby can outweigh that state.", "The rest of the states lies in shells that aren't named, such as most elements' outer s, or in no orbital, as between the atoms. Most metals' empty p shells aren't projected on, so their neighbours' counts and shares take in part of that weight.", "These states are calculated without spin–orbit coupling, which would split I 5p.", "The remaining notes are on the crystal's structure and ground state.", "In our tests on five chlorides and bromides, the gap in r²SCAN with a U was up to 1.5 eV too narrow.", "With spin–orbit coupling a gap in r²SCAN+U+rVV10 is usually too narrow, so it needn't be nearer the real one than the gap without.", "r²SCAN+U+rVV10 can choose the wrong magnetic order, or give one to a crystal that really has none."], "values": {"filled_shells": {"Ni 3d": {"electrons_per_atom": 8.4, "centre_eV": -3.99, "lower_mark_eV": -5.5, "upper_mark_eV": -2.3}, "Mn 3d": {"electrons_per_atom": 5.2, "centre_eV": -4.04, "lower_mark_eV": -4.7, "upper_mark_eV": -2.0}, "I 5p": {"electrons_per_atom": 5.4, "centre_eV": -2.25, "lower_mark_eV": -4.3, "upper_mark_eV": -0.7}}, "shares_within_0.3_eV_of_the_valence_band_top_percent": {"I 5p": 88, "Mn 3d": 11, "the rest": 1}, "shares_within_0.3_eV_of_the_conduction_band_bottom_percent": {"Ni 3d": 75, "I 5p": 22, "the rest": 3}, "shares_of_the_highest_filled_state_percent": {"I 5p": 88, "Mn 3d": 12, "the rest": 1}, "shares_of_the_lowest_empty_state_percent": {"Ni 3d": 77, "I 5p": 19, "the rest": 4}, "other_spins_edge_below_the_valence_band_top_eV": 0.31, "other_spins_edge_above_the_conduction_band_bottom_eV": 1.06, "top_and_bottom_have_opposite_spins": false}, "structure": {"cell": {"a": 4.037, "c": 40.58}, "sites": [["Ni", "3a", 0, 0, 0], ["Mn", "3b", 0, 0, 0.5], ["I", "6c", 0, 0, 0.2088], ["I", "6c", 0, 0, 0.3709]], "relaxed_in": "r²SCAN+U+rVV10 (U = 2.4 eV on Ni and 1.7 eV on Mn)", "starting_structure": "a calculated one, made by putting other elements into a structure from the Materials Project or the Crystallography Open Database and relaxing it with the learned potential PET-OMat"}, "ground_state": {"method": "r²SCAN+U+rVV10", "program": "our DFT code", "energy_above_hull_meV_per_atom": 9, "magnetic_order": "ferrimagnetic"}, "run_times": {"this_property": ["Our DFT code, r²SCAN+U+rVV10 single point with density of states (6 atoms, 7×7×7 k-mesh, 16×16×16 k-mesh for the density of states, spin-polarised): 67 s on 16 vCPUs (Intel Xeon)."]}}